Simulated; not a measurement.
{"formula": "Ba2Zr3S8", "space_group": "C2/m", "property": "infrared spectrum", "method": {"name": "r²SCAN+rVV10, from the harmonic vibrations at Γ and the Born charges, with the response to a field in r²SCAN", "program": "dft", "known_error": "In our tests of r²SCAN on 200 measured infrared and Raman lines of 41 crystals, half of the frequencies were within 1.6% and nine in ten within 7%, soft ones worst, but no intensity was compared with a measurement."}, "notes": ["By symmetry, the optical modes are 10Ag + 8Bg, seen in Raman spectra alone; and 7Au + 11Bu, seen in infrared spectra alone.", "Only a few kinds of bond are examined in naming a mode's motion, so it may also stretch others.", "The lines are at their harmonic, transverse frequencies. Stability away from Γ wasn't calculated. Intensities are areas, averaged over directions and for a mole of the formula as it's written. A relative one has the largest as 100, and is null where symmetry forbids the line. Brackets give the direction of the field that is absorbed. Only the main shares of the kinetic energy are given.", "The remaining notes are on the crystal's structure and ground state.", "The gap in r²SCAN+rVV10 is typically 20 to 30% too narrow, by our tests."], "caution": "Some of these results are doubtful; see the notes after them.", "structure": {"cell": {"a": 14.863, "b": 7.653, "c": 6.583, "beta": 108.23}, "sites": [["Ba", "4i", 0.2637, 0, 0.8281], ["Zr", "2a", 0, 0, 0], ["Zr", "4h", 0, 0.2618, 0.5], ["S", "4i", 0.0994, 0, 0.3977], ["S", "4i", 0.39, 0, 0.5337], ["S", "8j", 0.1001, 0.2308, 0.8928]], "relaxed_in": "r²SCAN+rVV10", "starting_structure": "a calculated one from the Alexandria database"}, "values": {"infrared_active_lines": 18, "strongest_line_cm-1": 136, "its_intensity_km_per_mol": 1449, "total_intensity_km_per_mol": 8862, "highest_polar_longitudinal_frequency_cm-1": 374, "lines": [{"frequency_cm-1": 66, "symmetry": "Au (∥ b)", "relative_intensity": 0, "raman_active": false, "kinetic_energy": "Ba 48%, Zr 34%, S 17%"}, {"frequency_cm-1": 66, "symmetry": "Bg", "relative_intensity": null, "raman_active": true, "kinetic_energy": "Ba 45%, Zr 39%, S 16%"}, {"frequency_cm-1": 69, "symmetry": "Bu (⊥ b)", "relative_intensity": 0, "raman_active": false, "kinetic_energy": "Zr 53%, S 24%, Ba 22%"}, {"frequency_cm-1": 78, "symmetry": "Ag", "relative_intensity": null, "raman_active": true, "kinetic_energy": "Ba 87%"}, {"frequency_cm-1": 86, "symmetry": "Bg", "relative_intensity": null, "raman_active": true, "kinetic_energy": "Zr 66%, Ba 26%"}, {"frequency_cm-1": 90, "symmetry": "Bu (⊥ b)", "relative_intensity": 7, "raman_active": false, "kinetic_energy": "Ba 39%, Zr 34%, S 27%"}, {"frequency_cm-1": 90, "symmetry": "Ag", "relative_intensity": null, "raman_active": true, "kinetic_energy": "Ba 96%"}, {"frequency_cm-1": 118, "symmetry": "Ag", "relative_intensity": null, "raman_active": true, "kinetic_energy": "S 92%"}, {"frequency_cm-1": 118, "symmetry": "Bu (⊥ b)", "relative_intensity": 15, "raman_active": false, "kinetic_energy": "Zr 38%, Ba 35%, S 27%"}, {"frequency_cm-1": 119, "symmetry": "Au (∥ b)", "relative_intensity": 36, "raman_active": false, "kinetic_energy": "Zr 72%, S 22%"}, {"frequency_cm-1": 136, "symmetry": "Bu (⊥ b)", "relative_intensity": 100, "raman_active": false, "kinetic_energy": "S 49%, Zr 41%"}, {"frequency_cm-1": 143, "symmetry": "Bg", "relative_intensity": null, "raman_active": true, "kinetic_energy": "Zr 58%, S 30%"}, {"frequency_cm-1": 148, "symmetry": "Bg", "relative_intensity": null, "raman_active": true, "kinetic_energy": "S 81%, Ba 16%"}, {"frequency_cm-1": 163, "symmetry": "Au (∥ b)", "relative_intensity": 92, "raman_active": false, "kinetic_energy": "S 70%, Zr 27%", "motion": "stretches Zr–S"}, {"frequency_cm-1": 167, "symmetry": "Au (∥ b)", "relative_intensity": 70, "raman_active": false, "kinetic_energy": "S 83%"}, {"frequency_cm-1": 168, "symmetry": "Bu (⊥ b)", "relative_intensity": 10, "raman_active": false, "kinetic_energy": "S 70%, Zr 19%"}, {"frequency_cm-1": 181, "symmetry": "Bu (⊥ b)", "relative_intensity": 41, "raman_active": false, "kinetic_energy": "S 63%, Zr 24%"}, {"frequency_cm-1": 193, "symmetry": "Ag", "relative_intensity": null, "raman_active": true, "kinetic_energy": "S 49%, Zr 44%"}, {"frequency_cm-1": 199, "symmetry": "Bg", "relative_intensity": null, "raman_active": true, "kinetic_energy": "S 98%", "motion": "stretches Zr–S"}, {"frequency_cm-1": 202, "symmetry": "Ag", "relative_intensity": null, "raman_active": true, "kinetic_energy": "S 78%, Zr 20%"}, {"frequency_cm-1": 209, "symmetry": "Bu (⊥ b)", "relative_intensity": 14, "raman_active": false, "kinetic_energy": "S 58%, Zr 41%", "motion": "stretches Zr–S"}, {"frequency_cm-1": 228, "symmetry": "Ag", "relative_intensity": null, "raman_active": true, "kinetic_energy": "S 84%, Zr 16%", "motion": "stretches Zr–S"}, {"frequency_cm-1": 236, "symmetry": "Au (∥ b)", "relative_intensity": 27, "raman_active": false, "kinetic_energy": "S 97%", "motion": "stretches Zr–S"}, {"frequency_cm-1": 236, "symmetry": "Bg", "relative_intensity": null, "raman_active": true, "kinetic_energy": "S 89%", "motion": "stretches Zr–S"}, {"frequency_cm-1": 249, "symmetry": "Bu (⊥ b)", "relative_intensity": 70, "raman_active": false, "kinetic_energy": "S 86%", "motion": "stretches Zr–S"}, {"frequency_cm-1": 255, "symmetry": "Bg", "relative_intensity": null, "raman_active": true, "kinetic_energy": "S 87%", "motion": "stretches Zr–S"}, {"frequency_cm-1": 289, "symmetry": "Au (∥ b)", "relative_intensity": 26, "raman_active": false, "kinetic_energy": "S 84%, Zr 15%", "motion": "stretches Zr–S"}, {"frequency_cm-1": 290, "symmetry": "Ag", "relative_intensity": null, "raman_active": true, "kinetic_energy": "S 96%", "motion": "stretches Zr–S"}, {"frequency_cm-1": 290, "symmetry": "Bu (⊥ b)", "relative_intensity": 31, "raman_active": false, "kinetic_energy": "S 78%, Zr 21%", "motion": "stretches Zr–S"}, {"frequency_cm-1": 297, "symmetry": "Ag", "relative_intensity": null, "raman_active": true, "kinetic_energy": "S 90%", "motion": "stretches Zr–S"}, {"frequency_cm-1": 297, "symmetry": "Bg", "relative_intensity": null, "raman_active": true, "kinetic_energy": "S 93%", "motion": "stretches Zr–S"}, {"frequency_cm-1": 318, "symmetry": "Bu (⊥ b)", "relative_intensity": 3, "raman_active": false, "kinetic_energy": "S 83%, Zr 17%", "motion": "stretches Zr–S"}, {"frequency_cm-1": 322, "symmetry": "Au (∥ b)", "relative_intensity": 4, "raman_active": false, "kinetic_energy": "S 95%", "motion": "stretches Zr–S"}, {"frequency_cm-1": 326, "symmetry": "Bu (⊥ b)", "relative_intensity": 65, "raman_active": false, "kinetic_energy": "S 69%, Zr 31%", "motion": "stretches Zr–S"}, {"frequency_cm-1": 341, "symmetry": "Ag", "relative_intensity": null, "raman_active": true, "kinetic_energy": "S 96%", "motion": "stretches Zr–S"}, {"frequency_cm-1": 352, "symmetry": "Ag", "relative_intensity": null, "raman_active": true, "kinetic_energy": "S 98%", "motion": "stretches Zr–S"}]}, "ground_state": {"method": "r²SCAN+rVV10", "program": "dft", "energy_above_hull_meV_per_atom": 52, "magnetic_order": "none"}, "notes_on_the_results": {"notes": ["The second strongest line, at 163 cm⁻¹, is 92% as strong as the strongest, so a small error could make them change places.", "The Born charges, as means over directions and each element's atoms, are 2.90 for Ba, 5.00 for Zr and −2.60 for S. A line's dipole needn't follow from the mean Born charges, since their principal values run from 2.22 to 4.22 for Ba, from 2.38 to 8.58 for Zr and from −4.15 to −1.01 for S."]}, "run_times": {"this_property": ["r²SCAN+rVV10 finite-difference Γ-point phonons with their ground state (13 atoms, 48 k-points): 1.7 min on 16 vCPUs (AMD EPYC).", "r²SCAN DFPT permittivity and Born charges with their ground state (13 atoms, 48 k-points, further k-points of its own for the field's response): 30 s on 16 vCPUs (AMD EPYC).", "Together these used 35 vCPU-minutes."]}}